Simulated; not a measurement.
{"formula": "TaNb(PO4)3", "space_group": "R3c", "property": "dielectric response", "method": {"name": "r²SCAN finite displacements for the vibrations and the Born charges, by forces and Berry phases, and HSE06 perturbation theory for the electronic permittivity, at 0 K, in its magnetic order", "program": "dft", "known_error": "In our tests of this method on magnetic insulators in which HSE06 gave a value, most of them with a U, the electronic permittivity was typically 5% from the measured one (12 crystals, whose mean errors reached 10%), and the static one typically 7% (15, many measured at room temperature, whose mean errors reached 21%), but no tested crystal had a moment on a 4d or 5d metal."}, "notes": ["Perturbation theory here doesn't take r²SCAN with spin, so the electronic permittivity is HSE06's, on the same structure.", "The indices and the reflectance, at normal incidence, hold well below the gap and above the vibrations, and the polarisability is by Clausius and Mossotti's relation. A single permittivity is a mean over directions, and the single index and the reflectance follow from the mean electronic permittivity. The principal indices are listed lowest first, and the birefringence is their spread.", "Tensors have x along a and y in the plane of a and b, and a Born tensor is that of the atom at its site's listed position, with a row for each direction of the field. An element's sites are numbered in the structure's order.", "The listed frequencies are harmonic, at Γ and transverse, with each degenerate set given once, and a negative one is imaginary. Stability away from Γ wasn't calculated.", "The values leave out spin–orbit coupling.", "The remaining notes are on the crystal's structure and ground state.", "r²SCAN can choose the wrong magnetic order, or give one to a crystal that really has none."], "caution": "Some of these results are doubtful; see the notes after them.", "values": {"static_permittivity": null, "electronic_permittivity": 3.07, "ionic_permittivity": null, "refractive_index": 1.75, "principal_refractive_indices": [1.739, 1.757, 1.757], "birefringence": 0.019, "reflectance_below_the_gap": 0.075, "electronic_polarisability_Å3_per_formula_unit": 23.9, "static_permittivity_tensor": null, "electronic_permittivity_tensor": [[3.09, 0, 0], [0, 3.09, 0], [0, 0, 3.02]], "born_charges_e": [{"site": "Ta", "mean": 7.24, "tensor": [[7.23, -0.68, 0], [0.68, 7.23, 0], [0, 0, 7.26]]}, {"site": "Nb", "mean": 5.58, "tensor": [[5.82, -0.16, 0], [0.16, 5.82, 0], [0, 0, 5.09]]}, {"site": "P", "mean": 4.71, "tensor": [[4.77, 0.03, 0.01], [-0.57, 5.36, 0.16], [1.7, 1.18, 3.99]]}, {"site": "O1", "mean": -2.33, "tensor": [[-1.56, 0.4, 0.23], [1.24, -3.77, -1.36], [1.0, -1.81, -1.67]]}, {"site": "O2", "mean": -2.28, "tensor": [[-1.71, 0.93, 0.97], [0.86, -2.78, -1.63], [0.36, -1.13, -2.35]]}, {"site": "O3", "mean": -1.89, "tensor": [[-1.77, -1.01, -1.1], [-0.48, -1.83, -1.11], [-0.25, -0.85, -2.06]]}, {"site": "O4", "mean": -2.48, "tensor": [[-1.56, -1.23, -0.58], [-0.96, -3.86, -1.21], [-0.95, -1.96, -2.02]]}], "infrared_active_frequencies_cm-1": [-269, 52, 104, 108, 128, 136, 147, 147, 162, 164, 176, 197, 218, 235, 238, 251, 281, 298, 300, 316, 318, 354, 369, 404, 409, 410, 433, 436, 544, 554, 555, 575, 589, 591, 617, 628, 654, 911, 935, 942, 951, 964, 1020, 1060, 1074, 1088, 1093, 1118, 1177], "permittivity_that_each_adds": null, "other_optical_frequencies_cm-1": [64, 128, 163, 194, 236, 247, 306, 369, 430, 438, 566, 589, 656, 1002, 1092, 1175, 1235], "highest_polar_longitudinal_frequency_cm-1": 1240}, "structure": {"cell": {"a": 8.797, "c": 21.93}, "sites": [["Ta", "6a", 0, 0, -0.001], ["Nb", "6a", 0, 0, 0.2165], ["P", "18b", 0.0052, 0.287, 0.108], ["O", "18b", 0.021, 0.2028, 0.7663], ["O", "18b", 0.0328, 0.1969, 0.0521], ["O", "18b", 0.1521, 0.4666, 0.832], ["O", "18b", 0.1725, 0.4686, 0.1149]], "relaxed_in": "r²SCAN", "starting_structure": "a guess, made by putting other elements into another crystal's structure, and relaxing or resizing it with learned potentials"}, "ground_state": {"method": "r²SCAN", "program": "dft", "energy_above_hull_meV_per_atom": 0, "magnetic_order": "ferromagnetic", "kind_of_order_is_decided_in_this_method": false}, "notes_on_the_results": {"notes": ["The static permittivity is too unsure to count as a result. A vibration at Γ is imaginary, at 269i cm⁻¹, so in r²SCAN the crystal would distort, unless zero-point motion or heat holds it. The ions' response holds only at a minimum. Moving the atoms along the vibration at 269i cm⁻¹ would lower the space group to Cc, or further, depending on how its components are combined. From the electrons and the real vibrations alone, the static permittivity would be 12.7 in the plane of a and b and 9.52 along c, with a mean of 11.6.", "The lowest optical vibration's kinetic energy is 98% O, and the highest one's 65% O and 35% P.", "By site, the lowest vibration's kinetic energy is 52% O1 and 40% O3.", "Where the gap without exact exchange is narrow or closed, as it is here, HSE06's electronic permittivity can be far off.", "For comparison, the crystal was relaxed again and calculated wholly in PBEsol, with a U of 3.5 eV on Nb. Its volume there is 0.9% larger. Its gap on the k-mesh is then 1.39 eV. That gives a mean electronic permittivity of 3.42 and no firm static one, with the lowest vibration at 172i cm⁻¹. That relaxation, and any run in PBEsol with phonons or Berry phases, count in this record's times, but not in its values.", "The remaining notes are on the crystal's structure and ground state.", "The magnetic order is undecided, since the lowest states are too close to rank with confidence.", "The gap depends on the order: in r²SCAN and on the same k-points, another state, with opposed spins and no net moment, has a gap that is 0.10 eV wider.", "Without a U, the gap in r²SCAN of a compound with moments on an open d shell can be several times too narrow."]}, "run_times": {"this_property": ["r²SCAN finite-difference Γ-point phonons with their ground state (34 atoms, 108 k-points, spin-polarised): 35 min on 16 vCPUs (AMD EPYC).", "r²SCAN single point with Berry-phase polarisation, 35 runs (34 atoms, 5×5×5 k-mesh, spin-polarised): 53 s to 5.9 min each on 16 vCPUs (Intel Xeon), summing to 2.0 h.", "HSE06 single point (34 atoms, 16 k-points, spin-polarised): 4.1 min on 16 vCPUs (Intel Xeon).", "HSE06 DFPT permittivity and Born charges with their ground state (34 atoms, 16 k-points, further k-points of its own for the field's response, spin-polarised): 8.3 min on 32 vCPUs (Intel Xeon).", "PBEsol+U single point, 2 runs (34 atoms, 3×3×3 k-mesh, spin-polarised): 28 to 32 s each on 4 vCPUs.", "PBEsol+U single point (34 atoms, 108 k-points, spin-polarised): 22 s on 16 vCPUs (AMD EPYC).", "PBEsol+U search for the lowest filling of the orbitals (34 atoms, 9 k-points, spin-polarised, light settings): 4.4 min on 4 vCPUs (AMD EPYC).", "PBEsol+U relaxation (34 atoms, 3×3×3 k-mesh, spin-polarised, 8 steps): 25 s on 16 vCPUs (AMD EPYC).", "PBEsol+U single point with band energies, 2 runs (34 atoms, 108 k-points, spin-polarised): 28 s (bands at 15 k-points) and 41 s (bands at 36 k-points) on 16 vCPUs (AMD EPYC).", "PBEsol+U DFPT Γ-point phonons, permittivity and Born charges with their ground state (34 atoms, 4×4×4 k-mesh, 4×4×4 k-mesh for the field's response in a reduced basis, spin-polarised): 70 min on 32 vCPUs (Intel Xeon).", "Together these used 85 vCPU-hours."]}}